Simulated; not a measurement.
{"material": "amorphous SiO₂/largely crystalline HfO₂ with an oxide layer of 75% Yb and 25% Ti", "family": "dipole layers between amorphous silica and largely crystalline hafnia", "design": {"dopant": "Ti", "codopant": "Yb", "share": 75}, "added_cations_1e14_per_cm2": {"Ti": 1.81, "Yb": 5.44}, "method": "Learned potentials made this structure. NEP89 quenched the two films, and PET-MAD relaxed them, and then, with every mass set to 25 u, melted the middle of the stack at 5000 K, held it at 3200 K for 4.5 ps, cooled it to 1400 K in 9 ps and then to 100 K, and relaxed it. r²SCAN in VASP at 420 eV (PAW, Γ point, dipole correction) then relaxed it for up to 12 steps, towards 0.12 eV/Å. Atoms tagged 0 stayed where the potentials put them, and those tagged 2 moved as one body. A threshold shift is the vacuum step of a blank, which is the same stack with a layer of HfO₂, less this stack's. The learned potential is poor for open 4f shells, so it melted Lu in place of Yb, and only the DFT relaxation tells the two apart. There Yb is trivalent, with its 4f electrons held in the core, so their levels are left out of the gap. Our DFT code has no PAW file of Eu, Gd or Yb with 4f in the core, so VASP calculated these cells. The undoped ones are our DFT code's.", "check_against_measurements": "This method missed its check: for six elements, differences between mean shifts were 0.32 V off, where 0.25 was allowed and predicting no change gives 0.44. That supports a large change's direction, and not its size. The other quantities are unchecked. Measured with Ti alone, in other stacks: about +0.25 V for 1 nm of its oxide (Maeng et al., Applied Physics Letters 96, 082905, 2010). No measured shift was compared for Yb.", "limits": "There is no silicon channel, gate metal or fixed charge, and the layer was put at the interface by hand. The potentials have no explicit long-range electrostatics. PET-MAD's energies favour large dipoles more than r²SCAN's do, so it probably exaggerates differences between layers. The slab's free faces can set its gap. The melt's height is fixed by an assumed volume for each oxide, which the added thickness mostly repeats.", "note": "This is one small glass. Its step scatters from glass to glass by 0.6 to 1.2 V, depending on the layer, so only the mean of many is a prediction. A state's shares are of its weight inside VASP's PAW spheres, and another division would give other shares.", "zero_of_the_shifts": "The blank only adds HfO₂ to HfO₂, which should shift nothing, yet its vacuum step lies 0.26 ± 0.05 V from that of the stack with no layer, for an unknown cause. So the zero of these shifts is unsure by about that much, and those from the blank were mostly more negative than the measured ones. This layer's mean shift is negative from the blank and positive from the stack with no layer, so the calculation doesn't show which way it moves a threshold.", "threshold_shift_of_all_cells_V": {"mean": -0.137, "standard_error": 0.068, "cells": 126, "mean_from_the_stack_with_no_layer": 0.123}, "r2SCAN": {"vacuum_step_hafnia_less_silica_eV": -1.738, "slab_gap_eV": 3.233, "highest_filled_state_shares": {"Si": 0.0, "O": 0.87, "Hf": 0.0, "Yb": 0.12, "Ti": 0.0}, "lowest_empty_state_shares": {"Si": 0.0, "O": 0.12, "Hf": 0.07, "Yb": 0.02, "Ti": 0.79}, "threshold_shift_V": 0.334, "largest_force_left_eV_per_angstrom": 0.212, "dopants": {"Ti": {"effective_coordination_number": 4.7, "oxygen_bond_angstrom": 1.925, "share_of_its_oxygens_on_Si": 0.2, "share_of_its_oxygens_on_Hf": 0.7}, "Yb": {"effective_coordination_number": 5.47, "oxygen_bond_angstrom": 2.206, "share_of_its_oxygens_on_Si": 0.44, "share_of_its_oxygens_on_Hf": 0.56}}, "Si_O_Si_bridges": 42, "oxygens_on_one_Si": 12, "O_O_bonds": 0}, "structure_from_the_learned_potentials": {"cell_angstrom": [10.5, 10.5, 29.0], "elements": "Si O Si O O Si Si O Si O O O O Si O Si O O O O Si O Si O O Si Si Si O O O O Si O O Si O O O Si O O O Si O Si O O O O O O O Si Si O O O O O O O Si Si Si O Si O O Si O O O Hf O O O Hf Hf O Hf O O O O O O O O O O Hf O O O Hf O O O Hf O O O O O Hf O O O Hf O Hf O Hf Hf O Hf O O O O O Hf Hf O Hf Hf O O O Hf O Hf Hf O O Hf O O O Hf O Hf Hf O Yb Yb O O Yb O O O O Yb Yb O Ti O Yb O Ti O O O", "tags": "000011000110111111111010000111101010110101001101010011001110000000001100122111212212122122211111112122112221221221221211122211112212211221222111111111111111111111111", "positions_angstrom": [[4.75, 7.036, 8.625], [2.42, 5.132, 5.879], [0.911, 1.338, 6.144], [9.968, 1.146, 5.375], [2.795, 1.764, 11.385], [7.252, 5.552, 9.278], [4.015, 5.354, 6.256], [6.361, 6.863, 8.835], [9.177, 10.267, 5.808], [9.823, 0.528, 9.821], [5.041, 0.9, 12.235], [8.077, 5.046, 7.977], [4.061, 7.531, 16.834], [4.016, 0.696, 11.027], [6.421, 4.267, 9.897], [9.874, 9.62, 10.728], [0.1, 4.438, 9.997], [7.937, 7.952, 15.362], [4.538, 0.861, 9.488], [10.212, 8.312, 9.753], [1.535, 4.713, 9.351], [4.184, 5.686, 7.865], [3.027, 8.294, 10.685], [8.884, 2.545, 8.089], [4.571, 6.675, 5.468], [6.017, 2.934, 6.232], [1.333, 4.062, 6.472], [7.082, 2.95, 10.636], [8.547, 9.439, 11.593], [6.563, 2.879, 12.171], [2.203, 7.598, 11.892], [9.097, 10.41, 7.448], [0.01, 3.956, 13.587], [2.568, 8.235, 5.488], [1.389, 1.878, 15.239], [8.727, 3.839, 7.116], [2.179, 8.715, 9.374], [6.922, 1.55, 9.804], [7.56, 3.459, 6.027], [9.343, 4.66, 10.965], [10.188, 4.301, 6.479], [8.653, 3.21, 10.82], [1.618, 2.688, 5.638], [0.97, 7.788, 8.84], [1.473, 6.278, 8.987], [6.075, 1.701, 13.169], [4.386, 8.223, 7.564], [7.063, 0.629, 13.837], [6.209, 0.022, 7.483], [2.096, 7.714, 14.782], [0.701, 8.116, 7.306], [10.209, 9.089, 5.287], [3.71, 3.94, 12.819], [2.484, 2.214, 16.307], [6.171, 10.5, 5.853], [0.667, 1.459, 7.743], [8.375, 5.856, 10.427], [9.755, 2.625, 14.086], [4.169, 7.288, 10.103], [5.818, 1.536, 5.392], [7.659, 10.104, 5.278], [1.819, 3.884, 7.994], [4.148, 8.184, 5.942], [5.887, 1.155, 8.593], [1.2, 8.951, 6.002], [4.926, 4.071, 5.839], [9.696, 1.158, 8.334], [5.078, 9.391, 5.352], [0.536, 5.005, 14.685], [2.651, 3.378, 11.8], [1.77, 10.483, 6.013], [5.759, 2.565, 7.802], [1.296, 4.103, 19.965], [4.349, 2.484, 23.298], [0.349, 9.488, 21.71], [6.702, 4.14, 19.951], [0.592, 9.858, 11.841], [6.053, 9.486, 19.463], [7.015, 7.734, 22.195], [1.725, 0.664, 19.915], [4.352, 5.983, 23.297], [3.206, 0.735, 23.72], [5.201, 9.306, 15.427], [5.648, 7.732, 23.668], [1.567, 6.107, 18.163], [0.351, 5.986, 21.709], [5.6, 9.486, 21.711], [6.7, 2.773, 17.507], [0.396, 4.234, 23.664], [8.125, 2.484, 21.906], [8.128, 5.984, 21.904], [2.925, 7.634, 18.475], [6.714, 7.682, 20.125], [6.556, 5.893, 17.632], [4.005, 2.501, 19.131], [5.979, 5.954, 19.535], [9.484, 8.021, 19.402], [8.563, 5.049, 15.855], [8.456, 4.234, 23.717], [0.066, 6.318, 19.543], [5.597, 2.485, 21.711], [3.208, 7.735, 23.719], [1.777, 2.163, 17.83], [1.544, 7.934, 20.034], [0.346, 2.483, 21.707], [9.601, 2.483, 23.294], [3.205, 4.235, 23.722], [9.582, 2.785, 17.84], [5.647, 4.233, 23.667], [9.604, 9.483, 23.298], [10.108, 10.428, 14.42], [9.6, 5.983, 23.295], [0.399, 0.735, 23.667], [8.111, 4.29, 17.554], [1.764, 4.234, 22.194], [2.878, 9.485, 21.907], [3.288, 0.519, 18.502], [5.6, 5.984, 21.71], [7.008, 8.734, 17.799], [9.626, 0.812, 20.016], [3.546, 0.951, 16.405], [8.458, 0.736, 23.722], [4.351, 9.484, 23.296], [7.014, 0.734, 22.196], [4.048, 5.957, 19.156], [0.082, 9.65, 19.586], [3.177, 9.182, 15.595], [6.879, 0.698, 20.116], [2.875, 2.485, 21.909], [2.878, 5.983, 21.908], [5.959, 2.304, 19.321], [5.648, 0.736, 23.669], [1.764, 0.734, 22.192], [9.769, 6.524, 15.2], [1.197, 3.259, 12.594], [8.126, 9.485, 21.914], [1.766, 7.734, 22.193], [4.07, 9.19, 19.368], [8.457, 7.731, 23.721], [0.398, 7.736, 23.666], [7.013, 4.234, 22.193], [10.107, 7.765, 13.619], [6.038, 7.386, 16.126], [0.255, 2.302, 19.447], [2.314, 9.425, 17.503], [0.918, 1.039, 13.215], [2.796, 4.293, 18.458], [5.555, 6.042, 14.871], [5.351, 0.513, 18.17], [4.517, 4.298, 14.637], [10.016, 7.574, 16.807], [8.063, 0.049, 16.19], [10.076, 10.155, 17.65], [3.229, 3.663, 16.301], [9.804, 1.354, 15.992], [6.061, 0.759, 16.0], [2.335, 10.033, 13.931], [8.735, 8.956, 17.055], [9.685, 4.906, 12.521], [8.439, 9.459, 13.684], [3.614, 9.671, 11.242], [1.32, 8.452, 13.282], [5.468, 2.384, 14.544], [2.616, 4.275, 10.46], [9.084, 5.198, 19.018]]}, "structure_after_r2SCAN": {"cell_angstrom": [10.5, 10.5, 29.0], "elements": "Si O Si O O Si Si O Si O O O O Si O Si O O O O Si O Si O O Si Si Si O O O O Si O O Si O O O Si O O O Si O Si O O O O O O O Si Si O O O O O O O Si Si Si O Si O O Si O O O Hf O O O Hf Hf O Hf O O O O O O O O O O Hf O O O Hf O O O Hf O O O O O Hf O O O Hf O Hf O Hf Hf O Hf O O O O O Hf Hf O Hf Hf O O O Hf O Hf Hf O O Hf O O O Hf O Hf Hf O Yb Yb O O Yb O O O O Yb Yb O Ti O Yb O Ti O O O", "tags": "000011000110111111111010000111101010110101001101010011001110000000001100122111212212122122211111112122112221221221221211122211112212211221222111111111111111111111111", "positions_angstrom": [[4.75, 7.036, 8.625], [2.42, 5.132, 5.879], [0.911, 1.338, 6.144], [9.968, 1.146, 5.375], [2.84, 1.714, 11.339], [7.267, 5.574, 9.276], [4.015, 5.354, 6.256], [6.361, 6.863, 8.835], [9.177, 10.267, 5.808], [9.819, 0.53, 9.812], [5.14, 0.91, 12.132], [8.077, 5.046, 7.977], [4.222, 7.427, 16.531], [4.068, 0.65, 10.983], [6.436, 4.285, 9.884], [9.892, 9.6, 10.662], [0.176, 4.523, 10.052], [8.116, 7.801, 15.191], [4.533, 0.841, 9.442], [10.184, 8.274, 9.709], [1.584, 4.741, 9.336], [4.184, 5.686, 7.865], [3.033, 8.279, 10.68], [8.884, 2.545, 8.089], [4.571, 6.675, 5.468], [6.017, 2.934, 6.232], [1.333, 4.062, 6.472], [7.13, 2.972, 10.58], [8.576, 9.407, 11.531], [6.664, 2.91, 12.135], [2.22, 7.584, 11.888], [9.097, 10.41, 7.448], [0.1, 3.842, 13.495], [2.568, 8.235, 5.488], [1.6, 1.815, 15.0], [8.727, 3.839, 7.116], [2.168, 8.728, 9.387], [6.927, 1.554, 9.796], [7.56, 3.459, 6.027], [9.372, 4.688, 10.958], [10.188, 4.301, 6.479], [8.704, 3.239, 10.716], [1.618, 2.688, 5.638], [0.97, 7.788, 8.84], [1.535, 6.297, 8.956], [6.208, 1.663, 13.055], [4.386, 8.223, 7.564], [7.223, 0.593, 13.668], [6.209, 0.022, 7.483], [2.066, 7.748, 14.748], [0.701, 8.116, 7.306], [10.209, 9.089, 5.287], [3.813, 3.852, 12.721], [2.704, 2.122, 16.066], [6.171, 10.5, 5.853], [0.667, 1.459, 7.743], [8.386, 5.877, 10.437], [9.9, 2.468, 13.959], [4.158, 7.26, 10.098], [5.818, 1.536, 5.392], [7.659, 10.104, 5.278], [1.819, 3.884, 7.994], [4.148, 8.184, 5.942], [5.887, 1.155, 8.593], [1.2, 8.951, 6.002], [4.926, 4.071, 5.839], [9.696, 1.158, 8.334], [5.078, 9.391, 5.352], [0.71, 4.875, 14.568], [2.728, 3.349, 11.704], [1.77, 10.483, 6.013], [5.759, 2.565, 7.802], [1.543, 4.009, 19.681], [4.594, 2.388, 22.977], [0.594, 9.392, 21.389], [6.948, 4.044, 19.633], [0.671, 9.83, 11.686], [6.264, 9.392, 19.207], [7.26, 7.638, 21.874], [1.976, 0.573, 19.648], [4.596, 5.887, 22.976], [3.451, 0.639, 23.399], [5.399, 9.232, 15.219], [5.893, 7.637, 23.346], [1.807, 6.011, 17.89], [0.596, 5.89, 21.388], [5.844, 9.391, 21.39], [6.944, 2.627, 17.247], [0.641, 4.138, 23.343], [8.37, 2.388, 21.585], [8.372, 5.889, 21.583], [3.154, 7.526, 18.188], [6.941, 7.582, 19.826], [6.764, 5.795, 17.341], [4.232, 2.424, 18.854], [6.216, 5.86, 19.237], [9.715, 7.951, 19.119], [8.718, 4.894, 15.593], [8.7, 4.139, 23.396], [0.29, 6.24, 19.222], [5.841, 2.39, 21.39], [3.452, 7.639, 23.398], [1.988, 2.05, 17.578], [1.77, 7.834, 19.736], [0.591, 2.387, 21.386], [9.845, 2.387, 22.973], [3.449, 4.139, 23.401], [9.802, 2.664, 17.556], [5.891, 4.138, 23.346], [9.848, 9.388, 22.977], [10.409, 10.211, 14.205], [9.845, 5.887, 22.974], [0.644, 0.64, 23.346], [8.328, 4.157, 17.3], [2.009, 4.139, 21.873], [3.122, 9.39, 21.586], [3.512, 0.418, 18.251], [5.844, 5.888, 21.389], [7.17, 8.655, 17.541], [9.902, 0.707, 19.686], [3.754, 0.848, 16.175], [8.702, 0.64, 23.401], [4.596, 9.389, 22.975], [7.259, 0.639, 21.875], [4.294, 5.878, 18.857], [0.361, 9.55, 19.273], [3.356, 9.143, 15.364], [7.124, 0.606, 19.818], [3.119, 2.39, 21.588], [3.123, 5.888, 21.586], [6.172, 2.202, 19.055], [5.892, 0.64, 23.348], [2.008, 0.638, 21.871], [9.914, 6.379, 14.971], [1.262, 3.238, 12.447], [8.371, 9.389, 21.592], [2.01, 7.639, 21.872], [4.301, 9.063, 19.077], [8.702, 7.636, 23.4], [0.643, 7.64, 23.344], [7.258, 4.139, 21.872], [10.138, 7.656, 13.426], [6.201, 7.322, 15.877], [0.493, 2.223, 19.162], [2.515, 9.348, 17.286], [1.12, 0.992, 12.996], [3.04, 4.21, 18.191], [5.772, 6.039, 14.56], [5.553, 0.425, 17.95], [4.748, 4.251, 14.455], [10.159, 7.35, 16.63], [8.297, -0.115, 15.89], [10.309, 9.997, 17.354], [3.454, 3.572, 16.089], [10.045, 1.158, 15.794], [6.298, 0.67, 15.81], [2.539, 10.005, 13.751], [8.936, 8.777, 16.851], [9.676, 4.833, 12.545], [8.563, 9.378, 13.604], [3.696, 9.628, 11.218], [1.304, 8.486, 13.238], [5.614, 2.302, 14.45], [2.709, 4.261, 10.384], [9.341, 5.083, 18.727]]}, "run_times": ["melt and quench of 2 cells with the learned potential PET-MAD, 64 runs (165 atoms): 2,220 to 6,643 s each on 4 vCPUs (AMD EPYC, Intel Xeon).", "r²SCAN relaxation in VASP, 127 runs (165 atoms): 1,233 to 15,288 s each on 16 vCPUs (AMD EPYC, Intel Xeon).", "HSE06 single point in VASP, 4 runs (165 atoms): 1,239 to 1,842 s each on 16 vCPUs (AMD EPYC, Intel Xeon)."]}